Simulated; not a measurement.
{"formula": "CaB5O8(OH)·H2O", "space_group": "P2_1/c", "property": "point defect", "of": {"defect": "Be on B's site", "site": ["B", "4e", 0.0872, 0.155, 0.551]}, "method": {"name": "HSE06 supercell at one k-point, with the atoms held where r²SCAN+rVV10 left them after a search in PBEsol, and corrected for its size", "program": "VASP 6.6.1, with our DFT code for the band gap and the permittivities, and pydefect 0.10.1 for the correction"}, "notes": ["Charges from +1 to −1 were calculated, in a supercell of 228 atoms whose images lie 11.2 Å apart. There, at one mean-value k-point, away from Γ, VASP relaxed eleven defect structures with PBEsol, and then, with r²SCAN+rVV10, the best at each charge that the defect held. A relaxation stops, often at its first step in the second functional, once it is predicted to gain under 4 meV more in the first or 8 meV in the second, and that gain is counted. One that runs out of steps may have up to 50 meV left. The size correction (after Kumagai and Oba) uses a static permittivity of 6.0 to 8.0 by axis. Of three sites it is on the one that is lowest at a charge of −1, by 0.35 and 0.78 eV in PBEsol. Its other charges were started only there, and on another site its levels may differ. Of the five sites that B has, only three were calculated.", "This Be has no valence electron left to give once the defect's charge is −1, so at +1 the further holes are on the host's atoms. Only the nearest neighbours are listed, so longer bonds may be left out.", "The remaining notes are on the crystal's structure and ground state.", "The gap in r²SCAN+rVV10 is typically 20 to 30% too narrow, by our tests."], "caution": "Some of these results are doubtful; see the notes after them.", "values": {"host_band_gap_eV": 7.33, "stable_charges": null, "transition_levels": [{"charges": "+1/0", "above_valence_band_eV": null, "below_conduction_band_eV": null}, {"charges": "0/-1", "above_valence_band_eV": 1.23, "below_conduction_band_eV": 6.1}]}, "structure": {"cell": {"a": 6.511, "b": 19.355, "c": 6.513, "beta": 119.4}, "sites": [["Ca", "4e", 0.1813, 0.1933, 0.0414], ["H", "4e", 0.1213, 0.0391, -0.0542], ["H", "4e", 0.1764, 0.5426, 0.093], ["H", "4e", 0.374, 0.0519, 0.1571], ["B", "4e", 0.0872, 0.155, 0.551], ["B", "4e", 0.2222, 0.6841, 0.3487], ["B", "4e", 0.3229, 0.6716, 0.0417], ["B", "4e", 0.3239, 0.0491, 0.6478], ["B", "4e", 0.4866, 0.6599, 0.7685], ["O", "4e", 0.0099, 0.1912, 0.3204], ["O", "4e", 0.0921, 0.6659, 0.8764], ["O", "4e", 0.1082, 0.0813, 0.5249], ["O", "4e", 0.2149, 0.0718, 0.0677], ["O", "4e", 0.2724, 0.6905, 0.5745], ["O", "4e", 0.3, 0.1884, 0.7257], ["O", "4e", 0.3337, 0.5217, 0.1632], ["O", "4e", 0.3902, 0.6721, 0.282], ["O", "4e", 0.4733, 0.5855, 0.7393], ["O", "4e", 0.5023, 0.6781, 0.9968]], "relaxed_in": "r²SCAN+rVV10", "starting_structure": "a measured one from the Crystallography Open Database"}, "ground_state": {"method": "r²SCAN+rVV10", "program": "our DFT code", "energy_above_hull_meV_per_atom": 8, "magnetic_order": "none"}, "notes_on_the_results": {"notes": ["VASP then ran HSE06 on three of the defect's structures and on the perfect cell, with the atoms held. Those are the states that were stable in r²SCAN or might become so, and the hybrid hasn't tested any other charge. The valence-band top is the perfect cell's highest level, moved by r²SCAN's step from its k-point to the true top, and the gap of 7.3 eV is HSE06's by our DFT code.", "The study in r²SCAN has these doubts. At a charge of +1, but for the move of the valence-band top to HSE06's, holes are bound hardly more deeply than in the perfect crystal, if at all, and may lie on the host. So that charge isn't counted. Whether a charge more positive than 0 is stable isn't known, since that turns on an energy that this method can't give. The hybrid ran only on its structures, so a level beside a charge of +1 isn't settled here either.", "As the Fermi level rises through the gap, the defect's charge seems to go from +1 to 0, then −1. (+1/0) isn't settled, and came out 0.88 eV above the valence-band top and 6.44 eV below the conduction-band bottom. (0/−1) lies 1.23 eV above the valence-band top and 6.10 eV below the conduction-band bottom.", "Counting from the valence-band top, the study from r²SCAN+rVV10's energies, in the same gap, has (+1/0) at 0.64 eV; (0/−1) at 1.31 eV. Not all of that study's levels are settled.", "At a charge of −1, it has 4 O at 1.58 to 1.63 Å, where B had 4 O at 1.44 to 1.50 Å. At a charge of 0, with one unpaired electron and 91% of the atoms' spin on two O, it has 4 O at 1.57 to 1.64 Å, where B had 4 O at 1.44 to 1.50 Å. At a charge of +1, it has 4 O at 1.50 to 1.76 Å, where B had 4 O at 1.44 to 1.50 Å, and one H atom has moved 0.9 Å off its site, and two O have formed a bond of 1.52 Å.", "At a charge of +1, HSE06 leaves a force of 1.0 eV/Å, net of any in the perfect cell, on an atom, so that state might gain up to some tenths of an eV by relaxing.", "HSE06 often makes so wide a gap too narrow, by a few tenths of an eV or, in the widest, by over 2 eV, so levels may lie further from one edge or both than is given, and one just inside the true gap may be missed."], "on_the_method": {"known_error": "Only two deep acceptors' levels were checked, which were 0.06 and 0.13 eV deeper than measured."}}, "run_times": {"this_property": ["Our DFT code, r²SCAN single point, 2 runs (76 atoms): 13 s (12 k-points) and 36 s (72 k-points) on 16 vCPUs (AMD EPYC).", "Our DFT code, r²SCAN single point with band energies, 4 runs (76 atoms): from 15 s (12 k-points, bands at 10 k-points) to 41 s (12 k-points, bands at 54 k-points) on 16 vCPUs (AMD EPYC), summing to 97 s.", "Our DFT code, HSE06 single point with band energies (76 atoms, 9 k-points, bands at 1 k-point): 2.4 min on 32 vCPUs (AMD EPYC).", "Our DFT code, r²SCAN DFPT Γ-point phonons, permittivity and Born charges with their ground state (76 atoms, 12 k-points, further k-points of its own for the field's response): 4.3 min on 16 vCPUs (AMD EPYC).", "pydefect, finite-size charge corrections, 12 runs: 2 to 4 s each on 4 vCPUs, summing to 37 s.", "Its runs, timed or not, include those on the perfect crystal, and the semilocal search for the defect's structures."]}}